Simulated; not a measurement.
{"formula": "Sc8ZnGa2", "space_group": "C2/m", "property": "Bader charges", "method": {"name": "r²SCAN, with Bader's analysis of the density", "program": "our DFT code", "known_error": "In our tests on over 100 crystals, our DFT code's and VASP's mean charges of an element differed by 0.01 e in the median, and by about 0.3 e at most, in perchlorates, where our DFT code's match a calculation with all the electrons."}, "notes": ["Sites are numbered by element in the order of the structure's list, and are given only where an element's atoms differ by 0.05 e or more.", "A Bader charge is not an oxidation state: in a salt it's usually smaller, and in an alloy it also counts how the atoms share the space.", "Our own script averages the atoms' charges, and gives any maximum of the density on a bond between two like atoms of a non-metal or metalloid to those atoms.", "Electrons between the atoms, as in an electride, count as an atom's unless the density has a maximum there."], "caution": "The crystal's structure or ground state is in some doubt; see the notes after the results.", "values": {"mean_charges_e": {"Sc": 1.08, "Zn": -2.92, "Ga": -2.73}, "charges_of_unlike_sites_e": {"Sc1": 1.04, "Sc2": 1.16, "Sc3": 1.13, "Sc4": 1.0}, "mean_basin_volumes_Å3": {"Sc": 15.8, "Zn": 37.5, "Ga": 35.9}, "electrons_outside_the_atoms_per_formula_unit": 0.28}, "structure": {"cell": {"a": 16.966, "b": 4.647, "c": 6.259, "beta": 105.46}, "sites": [["Sc", "4i", 0.0923, 0, 0.4639], ["Sc", "4i", 0.1591, 0, 0.9705], ["Sc", "4i", 0.2944, 0, 0.6926], ["Sc", "4i", 0.4766, 0, 0.2257], ["Zn", "2a", 0, 0, 0], ["Ga", "4i", 0.316, 0, 0.267]], "relaxed_in": "r²SCAN", "starting_structure": "a calculated one from the Alexandria database"}, "ground_state": {"method": "r²SCAN", "program": "our DFT code", "energy_above_hull_meV_per_atom": 68, "magnetic_order": "antiferromagnetic"}, "notes_on_the_results": {"notes": ["The density has maxima away from the nuclei, whose 0.28 electrons per formula unit belong to no atom.", "The remaining notes are on the crystal's structure and ground state.", "DFT often gives a metal weak moments that the real one lacks, so this one's may not be real."]}, "run_times": {"this_property": ["Our DFT code, r²SCAN single point with Bader charges (22 atoms, 192 k-points, spin-polarised): 2.0 min on 16 vCPUs (AMD EPYC)."]}}